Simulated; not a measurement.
{"formula": "TiAg2", "space_group": "P6/mmm", "property": "Bader charges", "method": {"name": "r²SCAN, with Bader's analysis of the density", "program": "our DFT code", "known_error": "In our tests on over 100 crystals, our DFT code's and VASP's mean charges of an element differed by 0.01 e in the median, and by about 0.3 e at most, in perchlorates, where our DFT code's match a calculation with all the electrons."}, "notes": ["A Bader charge is not an oxidation state: in a salt it's usually smaller, and in an alloy it also counts how the atoms share the space.", "Our own script averages the atoms' charges, and gives any maximum of the density on a bond between two like atoms of a non-metal or metalloid to those atoms.", "Electrons between the atoms, as in an electride, count as an atom's unless the density has a maximum there."], "caution": "The crystal's structure or ground state is in some doubt; see the notes after the results.", "values": {"mean_charges_e": {"Ti": 1.11, "Ag": -0.56}, "mean_basin_volumes_Å3": {"Ti": 12.6, "Ag": 19.1}}, "structure": {"cell": {"a": 4.659, "c": 2.703}, "sites": [["Ti", "1a", 0, 0, 0], ["Ag", "2d", "1/3", "2/3", 0.5]], "relaxed_in": "r²SCAN", "starting_structure": "a guess, made by putting other elements into a known structure and scaling its cell"}, "ground_state": {"method": "r²SCAN", "program": "our DFT code", "energy_above_hull_meV_per_atom": 151, "magnetic_order": "none"}, "notes_on_the_results": {"notes": ["The remaining notes are on the crystal's structure and ground state.", "Another structure of this formula, one from Alexandria in space group P4/nmm, lies 140 meV per atom below the crystal."]}, "run_times": {"this_property": ["Our DFT code, r²SCAN single point with Bader charges (3 atoms, 4,704 k-points): 18 s on 4 vCPUs (Intel Xeon)."]}}